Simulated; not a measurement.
{"formula": "NbCoNi", "space_group": "Cmcm", "property": "plasma frequency and Fermi velocity", "method": {"name": "r²SCAN", "program": "The DFT code and BoltzTraP2 26.3.1", "known_error": "In our tests on 28 metals, its plasma frequencies missed the measured ones by 13% in the median and were mostly too high, most of all in the magnets Fe and FeSn, at 1.7 and 2.6 times the measured."}, "notes": ["BoltzTraP2 interpolated the bands from 7549 irreducible k-points. The sums over the Fermi surface are at 300 K, without spin–orbit coupling. The plasma frequency is Drude's, unscreened. All electrons are taken to have one mean free path λ, which isn't calculated. Correlations that make electrons heavier are left out.", "These are the figures of the magnetic order that is given, and can change much with that order.", "The remaining notes are on the crystal's structure and ground state.", "r²SCAN puts the magnetic metals Cr, Fe and Co too low in energy beside many of their compounds, so one that has been made can seem unstable, most of all where that element is among its competing phases.", "r²SCAN can give a metal moments that are too large, or that the real one lacks, and can choose the wrong order."], "caution": "The crystal's structure or ground state is in some doubt; see the notes after the results.", "structure": {"cell": {"a": 3.402, "b": 11.673, "c": 3.939}, "sites": [["Nb", "4c", 0, 0.0947, 0.25], ["Co", "4c", 0, 0.4167, 0.25], ["Ni", "4c", 0, 0.7563, 0.25]], "relaxed_in": "r²SCAN", "starting_structure": "a calculated one from the Alexandria database"}, "values": {"plasma_frequency_eV": 2.17, "rms_fermi_velocity_1e5_m_per_s": 2.22, "resistivity_times_mean_free_path_1e-16_ohm_m2": 26.2, "lowest_plasma_frequency_eV": 2.14, "highest_plasma_frequency_eV": 2.19, "resistivity_times_mean_free_path_along_best_axis_1e-16_ohm_m2": 23.4, "resistivity_times_mean_free_path_along_worst_axis_1e-16_ohm_m2": 28.9}, "ground_state": {"method": "r²SCAN", "program": "dft", "energy_above_hull_meV_per_atom": 58, "magnetic_order": "antiferromagnetic"}, "notes_on_the_results": {"notes": ["The plasma frequency is 2.19 eV along a, 2.19 along b and 2.14 along c, with a root mean square of 2.17. On their own k-mesh, these sums have 0.48 states per eV and atom at the Fermi level.", "The resistivity times λ is 23.4 × 10⁻¹⁶ Ω m² along a, 26.7 along b and 28.9 along c, with a harmonic mean of 26.2.", "The remaining notes are on the crystal's structure and ground state.", "In its magnetic order, a distortion strains the crystal by up to 0.2%, which is averaged out in the structure that is given."]}, "run_times": {"this_property": ["r²SCAN single point with band energies, 34 runs (12 atoms, 588 k-points, spin-polarised): from 27 s (bands at 383 k-points) to 54 s (bands at 320 k-points) on 16 vCPUs (AMD EPYC), summing to 23 min.", "BoltzTraP2, band interpolation and Boltzmann transport, 4 runs (12 atoms, 14 bands): from 4 s (140 irreducible k-points) to 45 s (2,682 irreducible k-points) on 4 vCPUs (AMD EPYC), summing to 62 s.", "BoltzTraP2, band interpolation and Boltzmann transport (12 atoms, 14 bands, 7,549 irreducible k-points): 2.5 min on 32 vCPUs (Intel Xeon).", "Together these used 7.6 vCPU-hours."]}}